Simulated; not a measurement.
{"material": "ZrO2, as a (111) film at +2% biaxial strain", "wanted": "its permittivity, stiffness and piezoelectric constants", "series": ["Fluorite oxides, in a cell of 32 formula units, as a (111) film at +2% strain: the host changes", "ZrO2, in a cell of 32 formula units, as a film at +2% strain: the film's plane changes", "ZrO2, in a cell of 32 formula units, as a (111) film: the strain changes"], "method": "Plane-wave PAW DFT in our DFT code, at 0 K, in a neutral periodic cell of 32 formula units, Zr32O64, with a smooth cutoff centred at 570 eV (510 in HSE06). Structures were searched with the learned potential PET-MAD, and relaxed on the forces of r²SCAN+rVV10. The film is a bulk cell with no surfaces, whose plane is held at this strain from the same composition's stress-free polar phase (positive is tensile). It can stretch and shear out of that plane. The other phases are clamped to that plane, each in the lowest of the orientations that fit it best. One that wasn't found may last in an orientation that fits less well. Values in r²SCAN, PBEsol and LDA are each relaxed again in that functional, on its own lattice. Gaps are between the last filled and the first empty level on four k-points that include Γ, after a search for lower electronic states, and HSE06's are on the r²SCAN+rVV10 structures. Optical permittivities and Born charges are by perturbation theory, on k-points that our DFT code refines. The ions' harmonic response, the stiffness and the Berry phases are by finite differences on the k-point (¼, ¼, ¼).", "definitions": "Permittivities are relative and at fixed strain, stiffnesses are at fixed field, and piezoelectric constants are the proper ones. All are those of one domain, with no part from moving walls, hopping defects or a change of phase. Axes 1, 2 and 3 are x, y and z, which lie along or near each cell's a, b and c. In the polar phase a is the long axis, and c points along the polarisation as counted from the fluorite structure. The tetragonal phase has a cell like the fluorite's, and its fourfold axis is that of its largest shift, which is usually a. d33f is along the normal of the film, with the plane across it clamped. A mean is a third of the trace. Stiffnesses are the slopes of the stress in the strained state, and C13 is that of σ3. The effective polar frequency is that at which one vibration with all the Born charges' strength would give the ions' part of the permittivity. The shifts are means along axis 3, for a field or a strain along it, and linearity is tested only there. Coordinations are Hoppe's effective ones.", "known_errors": ["Mean errors of r²SCAN+rVV10 against measurements at room temperature, with marks that were set beforehand: monoclinic and polar fluorites' static permittivity, 17% on 4 values (mark 25%); bulk yttria-stabilised zirconia's static permittivity, 21% on 4 values (mark 20%) and 44% on 1 change with doping, which misses; doped tetragonal and cubic films' static permittivity, 41% on 6 values (mark 25%), which misses; yttria-stabilised zirconia's optical permittivity, 9% on 1 value (mark 10%).", "For HfO2 and its alloys alone, the sizes were off by these amounts: static permittivity −31 to +145% (8 values).", "For ZrO2 and its alloys alone, the sizes were off by these amounts: static permittivity −11 to +27% (6 values); optical permittivity +9% (1 value).", "Laboratories differ by up to about half on these permittivities. Stiffnesses, piezoelectric constants, strained films and uncompensated vacancies weren't checked against measurements.", "Against denser k-meshes, in one or two doped cells, the semilocal permittivities, stiffnesses and e33 moved by 0.2% at most, and the shears' e by under 2%, but the one k-point splits tetragonal HfO2's two equal principal values by up to 6%.", "In 16 polar cells VASP, along our DFT code's patterns of shifts, differed on average by 2.9% in the ions' part of ε33, 3.7% in e33 and 0.6% in C33.", "In 3 doped hafnias, the standard deviation between two or three quasi-random arrangements was 0 to 2% in the monoclinic phase's mean static permittivity, 1 to 5% in the polar one's, 18 to 39% in the tetragonal one's and 7 to 43% in e33.", "In 5 doped zirconias, the standard deviation between two or three quasi-random arrangements was 0 to 1% in the monoclinic phase's mean static permittivity, 1 to 10% in the polar one's, 2 to 7% in the tetragonal one's and 3 to 32% in e33."], "doubts": ["Some of these results are doubtful; see the notes after them."], "phases": {"polar orthorhombic (Pca2₁)": {"mean_static_permittivity": {"r²SCAN+rVV10": 27.7, "r²SCAN": 28.8, "PBEsol": 29.2, "LDA": 26.9}, "static_permittivity_normal_to_the_film": {"r²SCAN+rVV10": 26.5, "r²SCAN": 27.6, "PBEsol": 27.9, "LDA": 25.9}, "static_permittivity_11_22_33": {"r²SCAN+rVV10": [22.4, 30.0, 30.6], "r²SCAN": [22.6, 31.6, 32.1], "PBEsol": [23.8, 32.2, 31.5], "LDA": [22.5, 29.5, 28.8]}, "mean_optical_permittivity": {"r²SCAN+rVV10": 5.05, "r²SCAN": 5.02, "PBEsol": 5.51, "LDA": 5.5}, "e33_C_per_m2": {"r²SCAN+rVV10": -1.62, "r²SCAN": -1.57, "PBEsol": -1.53, "LDA": -1.61}, "e31_C_per_m2": {"r²SCAN+rVV10": -2.57, "r²SCAN": -3.05, "PBEsol": -2.42, "LDA": -1.77}, "e32_C_per_m2": {"r²SCAN+rVV10": -2.14, "r²SCAN": -2.22, "PBEsol": -2.03, "LDA": -1.83}, "e15_C_per_m2": {"r²SCAN+rVV10": -0.41, "r²SCAN": -0.49, "PBEsol": -0.41, "LDA": -0.29}, "e24_C_per_m2": {"r²SCAN+rVV10": 0.76, "r²SCAN": 0.75, "PBEsol": 0.82, "LDA": 0.82}, "d33f_pm_per_V": {"r²SCAN+rVV10": -1.13, "r²SCAN": -1.21, "PBEsol": -0.85, "LDA": -0.52}, "C11_C22_C33_GPa": {"r²SCAN+rVV10": [302, 371, 369], "r²SCAN": [266, 367, 369], "PBEsol": [297, 359, 357], "LDA": [347, 380, 371]}, "C23_C13_C12_GPa": {"r²SCAN+rVV10": [114, 80, 106], "r²SCAN": [112, 67, 91], "PBEsol": [113, 83, 108], "LDA": [122, 104, 132]}, "C44_C55_C66_GPa": {"r²SCAN+rVV10": [81, 70, 108], "r²SCAN": [79, 60, 100], "PBEsol": [76, 65, 103], "LDA": [81, 77, 114]}, "gap_eV": {"r²SCAN+rVV10": 4.38, "r²SCAN": 4.41, "PBEsol": 3.86, "LDA": 3.86, "HSE06": 5.5}, "lattice_constants_A": {"r²SCAN+rVV10": [5.321, 5.101, 5.115], "r²SCAN": [5.337, 5.112, 5.128], "PBEsol": [5.305, 5.09, 5.101], "LDA": [5.259, 5.056, 5.062]}, "what_explains_them_in_r²SCAN+rVV10": {"angles_deg": [91.5, 91.4, 91.3], "volume_per_cation_site_A3": 34.68, "density_g_per_cm3": 5.901, "by_element": {"Zr": {"coordination": 6.6, "bond_A": 2.155, "bader_charge_e": 2.69, "mean_born_charge_e": 5.37, "shift_against_O_pm_per_MV_per_cm": 1.06, "shift_against_O_pm_per_percent_of_strain": -1.19}, "O": {"coordination": 3.4, "bond_A": 2.155, "bader_charge_e": -1.35, "mean_born_charge_e": -2.69}}, "mean_stress_in_the_plane_GPa": 6.3, "anions'_mean_polar_shift_A": 0.264, "effective_polar_frequency_per_cm": 285, "ions'_part_of_the_permittivity_33": {"linear": 25.6, "between fields of ±1 MV/cm": 25.6}, "with_the_ions_clamped": {"e33_C_per_m2": 0.65, "C33_GPa": 410}, "ions'_part_of_e33_C_per_m2": {"linear": -2.27, "between strains of ±0.5%": -2.27}}}, "tetragonal (P4₂/nmc)": {"orientation": "It has its fourfold axis at about 55° to the film's normal.", "mean_static_permittivity": {"r²SCAN+rVV10": 77.5, "r²SCAN": 136.2, "PBEsol": 80.3, "LDA": 49.8}, "static_permittivity_normal_to_the_film": {"r²SCAN+rVV10": 32.8, "r²SCAN": 33.8, "PBEsol": 34.2, "LDA": 31.1}, "static_permittivity's_principal_values": {"r²SCAN+rVV10": [17.5, 43.2, 171.6], "r²SCAN": [17.3, 44.4, 346.9], "PBEsol": [18.6, 45.3, 177.0], "LDA": [19.0, 41.4, 88.9]}, "mean_optical_permittivity": {"r²SCAN+rVV10": 5.07, "r²SCAN": 5.04, "PBEsol": 5.53, "LDA": 5.54}, "gap_eV": {"r²SCAN+rVV10": 4.57, "r²SCAN": 4.56, "PBEsol": 3.99, "LDA": 3.98, "HSE06": 5.68}, "lattice_constants_A": {"r²SCAN+rVV10": [5.249, 5.114, 5.115], "r²SCAN": [5.268, 5.126, 5.126], "PBEsol": [5.227, 5.103, 5.103], "LDA": [5.169, 5.066, 5.068]}, "share_of_Hf_and_Zr_with_eight_bonds_of_those_that_vacancies_allow": {"r²SCAN+rVV10": 1.0, "r²SCAN": 1.0, "PBEsol": 1.0, "LDA": 1.0}, "what_explains_them_in_r²SCAN+rVV10": {"angles_deg": [91.3, 92.2, 92.0], "volume_per_cation_site_A3": 34.27, "density_g_per_cm3": 5.971, "by_element": {"Zr": {"coordination": 6.3, "bond_A": 2.149, "bader_charge_e": 2.69, "mean_born_charge_e": 5.41, "shift_against_O_pm_per_MV_per_cm": 4.25}, "O": {"coordination": 3.2, "bond_A": 2.149, "bader_charge_e": -1.35, "mean_born_charge_e": -2.7}}, "mean_stress_in_the_plane_GPa": 4.4, "anions'_mean_tetragonal_shift_along_a_b_c_A": [0.29, 0.0, 0.0], "effective_polar_frequency_per_cm": 161, "ions'_part_of_the_permittivity_33": {"linear": 103.6, "between fields of ±1 MV/cm": 100.3}}}, "monoclinic (P2₁/c)": {"orientation": "It has its long axis (when stress-free) at about 55° to the film's normal, its twofold axis at about 55° to the film's normal and the normal within its obtuse angle.", "mean_static_permittivity": {"r²SCAN+rVV10": 21.3, "r²SCAN": 21.7, "PBEsol": 22.2, "LDA": 20.9}, "static_permittivity_normal_to_the_film": {"r²SCAN+rVV10": 22.0, "r²SCAN": 22.4, "PBEsol": 22.8, "LDA": 21.4}, "static_permittivity's_principal_values": {"r²SCAN+rVV10": [18.1, 22.4, 23.4], "r²SCAN": [18.0, 23.1, 23.9], "PBEsol": [18.4, 23.5, 24.6], "LDA": [17.7, 21.8, 23.1]}, "mean_optical_permittivity": {"r²SCAN+rVV10": 5.04, "r²SCAN": 5.01, "PBEsol": 5.49, "LDA": 5.47}, "gap_eV": {"r²SCAN+rVV10": 4.41, "r²SCAN": 4.4, "PBEsol": 3.83, "LDA": 3.85, "HSE06": 5.51}, "lattice_constants_A": {"r²SCAN+rVV10": [5.131, 5.342, 4.973], "r²SCAN": [5.151, 5.352, 4.986], "PBEsol": [5.118, 5.334, 4.957], "LDA": [5.071, 5.3, 4.921]}, "what_explains_them_in_r²SCAN+rVV10": {"angles_deg": [90.3, 95.3, 90.7], "volume_per_cation_site_A3": 33.93, "density_g_per_cm3": 6.03, "by_element": {"Zr": {"coordination": 6.7, "bond_A": 2.141, "bader_charge_e": 2.68, "mean_born_charge_e": 5.32, "shift_against_O_pm_per_MV_per_cm": 0.62}, "O": {"coordination": 3.4, "bond_A": 2.138, "bader_charge_e": -1.34, "mean_born_charge_e": -2.66}}, "mean_stress_in_the_plane_GPa": -1.7, "effective_polar_frequency_per_cm": 340, "ions'_part_of_the_permittivity_33": {"linear": 17.8, "between fields of ±1 MV/cm": 17.8}}}}, "changes": {"from": "ZrO2, as a (111) film at 0% biaxial strain", "the polar phase's static permittivity normal to the film": {"r²SCAN+rVV10": 1.4, "r²SCAN": 1.7, "PBEsol": 1.5, "LDA": 1.3, "methods_agree_on_the_sign": "yes"}, "the polar phase's e33, in C/m²": {"r²SCAN+rVV10": 0.05, "r²SCAN": -0.08, "PBEsol": 0.04, "LDA": 0.17, "methods_agree_on_the_sign": "no"}, "the polar phase's d33 with its plane clamped, in pm/V": {"r²SCAN+rVV10": 1.23, "r²SCAN": 1.33, "PBEsol": 1.34, "LDA": 1.37, "methods_agree_on_the_sign": "yes"}, "the tetragonal phase's static permittivity normal to the film, with its fourfold axis at about 55° to the film's normal": {"r²SCAN+rVV10": -18.1, "r²SCAN": -25.4, "PBEsol": -19.1, "LDA": -9.8, "methods_agree_on_the_sign": "yes"}}, "r²SCAN+rVV10_structure_of_the_polar_phase": {"cell_A": [[10.64, -0.123, -0.14], [-0.113, 10.201, -0.14], [-0.113, -0.123, 10.229]], "fractional_positions": {"Zr": "0.9847 0.9903 0.0004; 0.9847 0.9903 0.5004; 0.0142 0.7575 0.7481; 0.0142 0.7575 0.2481; 0.9847 0.4903 0.0004; 0.9847 0.4903 0.5004; 0.0142 0.2575 0.7481; 0.0142 0.2575 0.2481; 0.7658 0.9944 0.7509; 0.7658 0.9944 0.2509; 0.7354 0.7578 0.0007; 0.7354 0.7578 0.5007; 0.7658 0.4944 0.7509; 0.7658 0.4944 0.2509; 0.7354 0.2578 0.0007; 0.7354 0.2578 0.5007; 0.4847 0.9903 0.0004; 0.4847 0.9903 0.5004; 0.5142 0.7575 0.7481; 0.5142 0.7575 0.2481; 0.4847 0.4903 0.0004; 0.4847 0.4903 0.5004; 0.5142 0.2575 0.7481; 0.5142 0.2575 0.2481; 0.2658 0.9944 0.7509; 0.2658 0.9944 0.2509; 0.2354 0.7578 0.0007; 0.2354 0.7578 0.5007; 0.2658 0.4944 0.7509; 0.2658 0.4944 0.2509; 0.2354 0.2578 0.0007; 0.2354 0.2578 0.5007", "O": "0.8610 0.8594 0.8743; 0.8867 0.8598 0.6250; 0.8610 0.8594 0.3743; 0.8867 0.8598 0.1250; 0.9331 0.5946 0.8256; 0.8191 0.5944 0.5744; 0.9331 0.5946 0.3256; 0.8191 0.5944 0.0744; 0.8610 0.3594 0.8743; 0.8867 0.3598 0.6250; 0.8610 0.3594 0.3743; 0.8867 0.3598 0.1250; 0.9331 0.0946 0.8256; 0.8191 0.0944 0.5744; 0.9331 0.0946 0.3256; 0.8191 0.0944 0.0744; 0.6120 0.8925 0.8750; 0.6365 0.8931 0.6242; 0.6120 0.8925 0.3750; 0.6365 0.8931 0.1242; 0.6818 0.6580 0.8224; 0.5695 0.6582 0.5732; 0.6818 0.6580 0.3224; 0.5695 0.6582 0.0732; 0.6120 0.3925 0.8750; 0.6365 0.3931 0.6242; 0.6120 0.3925 0.3750; 0.6365 0.3931 0.1242; 0.6818 0.1580 0.8224; 0.5695 0.1582 0.5732; 0.6818 0.1580 0.3224; 0.5695 0.1582 0.0732; 0.3610 0.8594 0.8743; 0.3867 0.8598 0.6250; 0.3610 0.8594 0.3743; 0.3867 0.8598 0.1250; 0.4331 0.5946 0.8256; 0.3191 0.5944 0.5744; 0.4331 0.5946 0.3256; 0.3191 0.5944 0.0744; 0.3610 0.3594 0.8743; 0.3867 0.3598 0.6250; 0.3610 0.3594 0.3743; 0.3867 0.3598 0.1250; 0.4331 0.0946 0.8256; 0.3191 0.0944 0.5744; 0.4331 0.0946 0.3256; 0.3191 0.0944 0.0744; 0.1120 0.8925 0.8750; 0.1365 0.8931 0.6242; 0.1120 0.8925 0.3750; 0.1365 0.8931 0.1242; 0.1818 0.6580 0.8224; 0.0695 0.6582 0.5732; 0.1818 0.6580 0.3224; 0.0695 0.6582 0.0732; 0.1120 0.3925 0.8750; 0.1365 0.3931 0.6242; 0.1120 0.3925 0.3750; 0.1365 0.3931 0.1242; 0.1818 0.1580 0.8224; 0.0695 0.1582 0.5732; 0.1818 0.1580 0.3224; 0.0695 0.1582 0.0732"}}, "notes_on_the_results": {"doubts": ["The methods disagree widely on the tetragonal phase's mean static permittivity: from 49.8 to 136.2."]}, "run_times": ["one phase's search with PET-MAD, and its r²SCAN+rVV10 relaxations in our DFT code, 3 runs (96 atoms): 53 to 91 s each on 4 vCPUs (AMD EPYC).", "one phase's r²SCAN+rVV10 relaxations in our DFT code as a clamped film, with starts and steps from PET-MAD, 3 runs (96 atoms): 60 to 183 s each on 4 vCPUs (AMD EPYC).", "r²SCAN+rVV10 relaxations and responses to fields and strains, for 3 phases, in our DFT code (96 atoms): 3,718 s on 8 vCPUs (AMD EPYC).", "the phases relaxed again in r²SCAN, in our DFT code, with steps from PET-MAD (96 atoms): 210 s on 4 vCPUs (AMD EPYC).", "r²SCAN relaxations and responses to fields and strains, for 3 phases, in our DFT code (96 atoms): 2,208 s on 8 vCPUs (AMD EPYC).", "the phases relaxed again in PBEsol, in our DFT code, with steps from PET-MAD (96 atoms): 138 s on 4 vCPUs (AMD EPYC).", "PBEsol relaxations and responses to fields and strains, for 3 phases, in our DFT code (96 atoms): 1,436 s on 8 vCPUs (AMD EPYC).", "the phases relaxed again in LDA, in our DFT code, with steps from PET-MAD (96 atoms): 138 s on 4 vCPUs (AMD EPYC).", "LDA relaxations and responses to fields and strains, for 3 phases, in our DFT code (96 atoms): 1,252 s on 8 vCPUs (AMD EPYC).", "HSE06 single points in our DFT code, with a search for lower electronic states (96 atoms): 35 s on one H200."]}